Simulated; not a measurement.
{"material": "amorphous Si₇₈Ca₂₂ oxynitride with 65% N", "family": "silicate glasses and oxynitrides", "design": {"base": "Si", "second": "Ca", "second_percent": 22, "third": null, "third_percent": 0, "fourth": null, "fourth_percent": 0, "nitrogen": 65}, "nominal_atomic_percent": {"Ca": 9.39, "N": 37.26, "O": 20.06, "Si": 33.29}, "method": "One cell of this glass, which learned potentials quenched from the melt and DFT then relaxed. One cell's values scatter about the glass's. Springs kept the hot anions from pairing. So fast a quench leaves more disorder than a real glass has, and the composition may really crystallise or unmix. VASP then calculated the cells in r²SCAN+rVV10 at one k-point, without spin. A cell counts as relaxed if no force is over 0.15 eV/Å. A learned potential proposes how the ions follow a strain or a field, and directions in which it slides are pinned. That can leave one cell's modulus a fifth too high. The moduli are Voigt's averages, an upper bound. Neighbours are counted within 1.32 times the cation's usual distance to its three nearest anions, and their means are over the cations. The mean bond length averages each kind of bond's median. The formation energy is from the elements' crystals and molecules, whose runs had their own cutoff and k-meshes, with no correction. The electrons' responses are plain r²SCAN's. The spectrum is of independent electrons on a finer mesh, with the empty bands raised by HSE06's shift. Tauc's line is fitted where α is 30,000 to 200,000 per cm, and no gap is given where it ends well below the cells' lowest transitions. The index is at 633 nm, from ε∞ in a finite field, with that spectrum's dispersion.", "check_against_measurements": {"summary": "Against measurements on dense films and bulk glasses of oxides and oxynitrides, this method's mean error, and its root-mean-square error in a change, were: density 1% low and 5% (45 cases); Young's modulus 18% low and 21% (29 cases); index 1% high and 3% (34 cases); dielectric constant κ 3% low and 37% (76 cases); Tauc gap 13% low and 23% (31 cases, and 1 with no value). Over amorphous materials of all sorts, they were 1% high and 2% for 50 bond lengths, and 1% high and 13% for 53 coordination numbers. No formation energy or thermal conductivity was compared.", "properties": {"density": {"bar": "met", "least_change_taken_as_resolved": "12%"}, "Young's modulus": {"bar": "missed, with an error in a change of 21% (23% among films), against a bar of 11% and 64% for predicting no change", "least_change_taken_as_resolved": "26%"}, "refractive index": {"bar": "missed, with an error in a change of 4.1% among films, against a bar of 3.5% and 19% for predicting no change", "least_change_taken_as_resolved": "7%"}, "dielectric constant κ": {"bar": "missed, with an error in a change of 37% (45% among films), against a bar of 15% and 90% for predicting no change", "least_change_taken_as_resolved": "45%"}, "Tauc gap": {"bar": "missed, with an error in a change of 23%, against a bar of 9% and 39% for predicting no change", "least_change_taken_as_resolved": "26%"}, "mean bond length": {"bar": "missed, with an error in a change of 2.7% among films, against a bar of 2% and 22% for predicting no change", "least_change_taken_as_resolved": "4%"}, "mean coordination number": {"bar": "missed, with an error in a change of 13% (15% among films), against a bar of 10% and 69% for predicting no change", "least_change_taken_as_resolved": "17%"}}}, "atoms_in_the_cell": {"Ca": 9, "N": 38, "O": 20, "Si": 34}, "density_g_per_cm3": 2.846, "youngs_modulus_gpa": 134.285, "mean_coordination": 4.233, "mean_bond_length_angstrom": 1.928, "formation_energy_ev_per_atom": -1.788, "static_dielectric_constant": 10.982, "refractive_index": 1.882, "tauc_gap_ev": 4.717, "bulk_modulus_gpa": 97.304, "shear_modulus_gpa": 52.869, "electronic_dielectric_constant": 3.445, "hse06_gap_between_levels_at_gamma_ev": 3.886, "failures": [], "structure_from_the_learned_potential": {"cubic_cell_side_angstrom": 10.824, "positions_angstrom": {"Ca": [[5.112, 7.484, 3.65], [8.741, 8.665, 7.966], [1.339, 3.068, 4.716], [1.291, 6.29, 2.48], [4.704, 8.089, 6.858], [5.827, 0.12, 0.533], [7.698, 1.671, 3.09], [9.657, 4.755, 7.863], [4.343, 0.776, 7.055]], "N": [[5.387, 3.71, 4.957], [3.505, 5.274, 5.195], [5.065, 1.309, 2.599], [0.899, 5.66, 5.091], [7.907, 2.625, 5.331], [2.156, 10.655, 9.23], [9.351, 6.871, 6.307], [3.082, 3.31, 3.172], [2.946, 7.918, 4.932], [3.176, 7.559, 1.687], [2.524, 3.74, 9.391], [7.203, 5.241, 6.531], [3.851, 10.546, 4.986], [4.889, 5.488, 2.761], [6.986, 1.688, 10.044], [9.099, 9.821, 4.4], [9.041, 3.646, 10.422], [7.927, 6.582, 10.298], [3.098, 2.865, 6.612], [2.819, 7.704, 9.641], [6.123, 6.984, 8.324], [3.081, 1.834, 0.556], [3.535, 9.968, 0.33], [7.114, 4.964, 1.441], [4.718, 3.563, 0.783], [0.439, 8.427, 8.311], [0.608, 5.759, 9.176], [8.809, 2.124, 7.999], [8.145, 7.692, 2.171], [2.146, 9.8, 2.881], [4.988, 6.173, 10.819], [7.796, 5.502, 4.173], [7.671, 10.694, 6.646], [0.503, 2.958, 7.591], [10.163, 9.683, 1.853], [6.927, 8.11, 5.429], [9.564, 5.329, 1.536], [10.427, 7.502, 3.616]], "O": [[2.355, 6.726, 7.225], [4.567, 2.266, 9.144], [6.617, 4.207, 8.996], [6.414, 8.471, 10.796], [9.615, 2.599, 2.222], [7.793, 10.806, 1.517], [10.559, 0.179, 8.069], [0.685, 3.751, 0.532], [1.018, 0.37, 0.855], [4.799, 9.508, 2.632], [6.506, 10.599, 4.211], [10.351, 1.217, 5.806], [4.466, 9.661, 8.436], [4.691, 4.815, 7.544], [0.304, 0.718, 3.522], [8.841, 9.168, 10.521], [2.347, 5.556, 0.446], [9.534, 0.895, 10.508], [1.024, 9.905, 5.37], [6.221, 2.097, 7.383]], "Si": [[3.74, 2.996, 10.354], [3.361, 9.332, 9.546], [2.088, 3.2, 7.867], [5.414, 5.037, 1.267], [2.4, 0.424, 0.055], [4.227, 4.08, 6.185], [7.952, 8.007, 0.48], [10.455, 6.742, 5.068], [3.391, 6.804, 0.224], [6.181, 5.367, 7.869], [8.317, 5.082, 0.229], [4.197, 4.442, 3.813], [10.525, 10.741, 4.835], [1.38, 4.729, 10.24], [0.738, 10.535, 2.298], [2.503, 9.527, 4.612], [10.0, 3.663, 1.138], [0.809, 9.965, 8.553], [7.672, 1.596, 6.685], [3.96, 2.442, 1.996], [6.199, 7.011, 9.974], [8.585, 2.058, 9.783], [8.182, 5.849, 2.532], [4.947, 0.023, 3.693], [9.39, 8.671, 3.034], [3.367, 9.163, 1.852], [1.487, 7.092, 8.602], [2.344, 6.457, 5.576], [10.319, 1.664, 7.386], [7.519, 9.763, 5.242], [6.16, 2.6, 8.959], [7.797, 6.619, 5.59], [7.071, 4.088, 5.186], [9.121, 10.495, 0.7]]}}, "structure_relaxed_by_dft": {"cubic_cell_side_angstrom": 10.815, "positions_angstrom": {"Ca": [[5.097, 7.473, 3.653], [8.757, 8.695, 7.931], [1.335, 3.032, 4.698], [1.315, 6.269, 2.503], [4.689, 8.074, 6.849], [5.818, 0.112, 0.539], [7.699, 1.655, 3.086], [9.641, 4.759, 7.868], [4.333, 0.779, 7.054]], "N": [[5.39, 3.708, 4.948], [3.534, 5.298, 5.199], [5.069, 1.31, 2.597], [0.903, 5.64, 5.082], [7.909, 2.624, 5.329], [2.155, 10.649, 9.217], [9.349, 6.861, 6.302], [3.083, 3.308, 3.176], [2.932, 7.918, 4.93], [3.167, 7.551, 1.694], [2.522, 3.739, 9.382], [7.19, 5.238, 6.53], [3.85, 10.543, 4.994], [4.861, 5.495, 2.75], [6.982, 1.668, 10.028], [9.091, 9.814, 4.398], [9.033, 3.638, 10.416], [7.915, 6.576, 10.293], [3.084, 2.863, 6.588], [2.806, 7.698, 9.64], [6.107, 6.976, 8.314], [3.092, 1.827, 0.55], [3.533, 9.956, 0.332], [7.104, 4.96, 1.446], [4.711, 3.567, 0.783], [0.443, 8.425, 8.289], [0.596, 5.752, 9.168], [8.796, 2.138, 7.99], [8.144, 7.681, 2.171], [2.151, 9.811, 2.886], [4.98, 6.176, 10.813], [7.798, 5.495, 4.177], [7.673, 10.683, 6.648], [0.499, 2.975, 7.584], [10.16, 9.671, 1.852], [6.923, 8.103, 5.42], [9.554, 5.307, 1.543], [10.428, 7.498, 3.621]], "O": [[2.351, 6.711, 7.222], [4.558, 2.255, 9.13], [6.614, 4.196, 8.999], [6.41, 8.478, 10.781], [9.607, 2.582, 2.222], [7.786, 10.786, 1.51], [10.547, 0.191, 8.048], [0.684, 3.726, 0.521], [1.017, 0.368, 0.851], [4.792, 9.498, 2.646], [6.503, 10.599, 4.216], [10.343, 1.233, 5.797], [4.452, 9.65, 8.414], [4.69, 4.786, 7.546], [0.305, 0.725, 3.52], [8.852, 9.154, 10.51], [2.33, 5.557, 0.447], [9.534, 0.899, 10.502], [1.03, 9.92, 5.377], [6.211, 2.091, 7.369]], "Si": [[3.737, 2.996, 10.343], [3.352, 9.322, 9.537], [2.088, 3.212, 7.852], [5.408, 5.038, 1.265], [2.398, 0.424, 0.052], [4.227, 4.072, 6.176], [7.95, 8.002, 0.477], [10.451, 6.723, 5.063], [3.382, 6.801, 0.226], [6.172, 5.357, 7.872], [8.306, 5.072, 0.229], [4.199, 4.443, 3.814], [10.51, 10.741, 4.835], [1.372, 4.721, 10.23], [0.739, 10.531, 2.297], [2.5, 9.529, 4.616], [9.994, 3.648, 1.135], [0.811, 9.967, 8.52], [7.668, 1.593, 6.679], [3.959, 2.442, 1.992], [6.191, 7.011, 9.962], [8.576, 2.054, 9.774], [8.177, 5.844, 2.535], [4.944, 0.03, 3.698], [9.383, 8.661, 3.033], [3.361, 9.157, 1.858], [1.478, 7.085, 8.595], [2.341, 6.448, 5.572], [10.306, 1.682, 7.378], [7.512, 9.754, 5.241], [6.153, 2.587, 8.95], [7.791, 6.613, 5.593], [7.071, 4.085, 5.185], [9.126, 10.484, 0.699]]}}, "run_times": ["melt and quench on the learned potential PET-MAD-S 1.6 (with VASP's single points, to correct its pressure), 6 runs (96 to 103 atoms): 5,459 to 11,321 s each on 4 vCPUs (AMD EPYC).", "r²SCAN+rVV10 relaxation in VASP, 6 runs (96 to 103 atoms): 210 to 509 s each on 16 vCPUs (AMD EPYC, Intel Xeon).", "r²SCAN response to a field in VASP, 4 runs (96 to 103 atoms): 628 to 2,612 s each on 16 vCPUs (AMD EPYC, Intel Xeon).", "r²SCAN+rVV10 force constants in VASP, 4 runs (96 to 103 atoms): 321 to 464 s each on 16 vCPUs (AMD EPYC, Intel Xeon).", "r²SCAN+rVV10 elastic constants in VASP, 6 runs (96 to 103 atoms): 476 to 1,169 s each on 16 vCPUs (AMD EPYC, Intel Xeon).", "HSE06 levels in VASP, 4 runs (96 to 103 atoms): 105 to 141 s each on 16 vCPUs (AMD EPYC, Intel Xeon).", "r²SCAN optical spectrum in VASP, 4 runs (96 to 103 atoms): 351 to 578 s each on 16 vCPUs (AMD EPYC, Intel Xeon)."]}